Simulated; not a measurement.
{"material": "amorphous Mg₀.₇Lu₀.₃O₀.₇N₀.₃ on GaN", "family": "amorphous insulators on GaN and silicon carbide", "design": {"channel": "GaN", "host": "Mg", "guest": "Lu", "share": 0.3, "nitrogen": 0.3}, "what": "one cell of amorphous Mg₀.₇Lu₀.₃O₀.₇N₀.₃", "formula": "Lu18Mg42N18O42", "method": "Quenched from the melt with the learned potential PET-MAD, which also gave the vibrations, and relaxed with its cell in r²SCAN (our DFT code). The gap with vibrations is from one snapshot, so its difference from the gap at rest is noisy. A gap is at Γ. It passes over one filled level for every 20 anions, and up to as many empty ones that are spread over fewer than ten atoms. The optical permittivity is from r²SCAN in VASP.", "check_against_measurements": {"summary": "Barriers for holes were compared with 18 photoemission values from three groups, mostly of simple oxides on GaN. A change of insulator within one group's values was 0.63 eV off, against 1.03 eV for predicting no change, but among the metal oxides alone it was hardly better than predicting no change. Barriers for electrons failed the same check (1.6 eV off, no better than no change), and oxynitrides, the interface's own dipole and the other properties are unchecked.", "properties": {"barrier for holes": {"bar": "missed, with an error in a change of 0.63 eV, where 0.5 was allowed and predicting no change gives 1.03", "least_change_taken_as_resolved": "0.65 eV"}}, "failed": {"barrier for electrons": "an error in a change of 1.63 eV, against a bar of 0.50 and 1.60 for predicting no change"}}, "known_limit": "Against 12 measured cases on GaN and SiC, ten of this method's conduction edges were within about 0.8 eV, as often high as low. MgO's was about 3 eV too low, and that of an oxide of Al and Ti 1.5 eV too high. So a change in the barrier for electrons between insulators was no better than predicting none.", "caveats": ["By our own rule, a cell is partly crystallised if its cations' strongest Bragg peak is over half a perfect crystal's. Glassy ones have 0.15 to 0.4 of it, and some lie between.", "The hybrid's gaps of these glasses can miss those of real films by about 2 eV either way. Silica's is 9.9 eV against a measured 8.9 (Afanas'ev and Stesmans, 2000), and MgO's barriers on GaN are 2.3 eV for holes and 0.1 for electrons, against a measured 1.2 and 2.8 (Supardan and colleagues, 2019)."], "quench_ps": 13.8, "partly_crystallised": false, "density_g_cm3": 5.32, "optical_permittivity_zz": 3.785, "gap_ev": {"r2scan": 2.181, "hse06": 2.965, "dielectric_dependent_pbe0": 3.791, "dielectric_dependent_pbe0_with_vibrations": 3.552}, "cations": {"Lu": {"anions_around": 5.722, "median_bond_angstrom": 2.255}, "Mg": {"anions_around": 4.167, "median_bond_angstrom": 2.042}}, "largest_force_left_ev_angstrom": 0.019, "structure_from_learned_potential": {"lattice_angstrom": [[11.657, 0.0, 0.0], [0.0, 11.657, 0.0], [0.0, 0.0, 11.657]], "sites_fractional": [["N", 0.3155, 0.571, 0.5293], ["O", 0.4724, 0.6017, 0.3265], ["N", 0.6223, 0.2196, 0.6945], ["O", 0.9838, 0.0272, 0.6231], ["N", 0.8135, 0.5338, 0.5703], ["O", 0.43, 0.143, 0.5394], ["O", 0.2191, 0.0154, 0.6454], ["Mg", 0.1724, 0.5378, 0.0416], ["Mg", 0.6751, 0.3971, 0.6604], ["Mg", 0.8432, 0.6103, 0.229], ["O", 0.2939, 0.7935, 0.0746], ["N", 0.7105, 0.8937, 0.9826], ["O", 0.2604, 0.7956, 0.7672], ["N", 0.3951, 0.8356, 0.5427], ["Mg", 0.6238, 0.7063, 0.2844], ["N", 0.8421, 0.552, 0.0651], ["Mg", 0.71, 0.0313, 0.3321], ["Mg", 0.4631, 0.0126, 0.2661], ["Mg", 0.3769, 0.4788, 0.3948], ["Mg", 0.5677, 0.0336, 0.9331], ["O", 0.192, 0.2096, 0.7856], ["Mg", 0.5975, 0.6978, 0.962], ["Mg", 0.4335, 0.8641, 0.0315], ["Lu", 0.1036, 0.1637, 0.6135], ["Mg", 0.2671, 0.3698, 0.1495], ["Mg", 0.7538, 0.5288, 0.9114], ["Lu", 0.8193, 0.2172, 0.7635], ["Mg", 0.1207, 0.5593, 0.8202], ["O", 0.3162, 0.3382, 0.3068], ["Lu", 0.6034, 0.2006, 0.4909], ["Lu", 0.0951, 0.3101, 0.3203], ["Lu", 0.3838, 0.6598, 0.175], ["Mg", 0.3371, 0.0062, 0.5234], ["O", 0.1752, 0.1846, 0.4434], ["Mg", 0.487, 0.3017, 0.2761], ["Mg", 0.6143, 0.1699, 0.1321], ["Lu", 0.4297, 0.8699, 0.7401], ["O", 0.1118, 0.9028, 0.3163], ["O", 0.568, 0.5267, 0.6288], ["N", 0.0122, 0.8358, 0.0934], ["Mg", 0.3313, 0.2597, 0.4694], ["N", 0.6893, 0.0317, 0.5096], ["Lu", 0.438, 0.2062, 0.715], ["N", 0.0972, 0.419, 0.9231], ["O", 0.855, 0.7859, 0.5957], ["Lu", 0.7016, 0.6687, 0.6442], ["Mg", 0.7287, 0.8633, 0.8143], ["O", 0.5372, 0.7476, 0.1242], ["N", 0.0093, 0.8573, 0.8126], ["Mg", 0.4444, 0.6772, 0.48], ["Mg", 0.8568, 0.9622, 0.5301], ["O", 0.5978, 0.5294, 0.9878], ["Lu", 0.1323, 0.8414, 0.9424], ["Lu", 0.9419, 0.8486, 0.2698], ["N", 0.9515, 0.1445, 0.9117], ["O", 0.6126, 0.8633, 0.6858], ["O", 0.7189, 0.3396, 0.498], ["Mg", 0.914, 0.1277, 0.2667], ["Mg", 0.1703, 0.0574, 0.322], ["O", 0.1611, 0.662, 0.9406], ["Mg", 0.0988, 0.8904, 0.6566], ["Lu", 0.6416, 0.4982, 0.4439], ["Mg", 0.189, 0.4585, 0.5738], ["O", 0.959, 0.6723, 0.3364], ["O", 0.927, 0.2647, 0.3543], ["N", 0.9651, 0.2961, 0.669], ["Mg", 0.2329, 0.8292, 0.4102], ["Mg", 0.4044, 0.4873, 0.6617], ["Lu", 0.1147, 0.5794, 0.3202], ["Mg", 0.3182, 0.6753, 0.8761], ["O", 0.3398, 0.5113, 0.0729], ["O", 0.6214, 0.7029, 0.469], ["O", 0.5673, 0.3404, 0.1353], ["Mg", 0.2483, 0.0512, 0.8078], ["Mg", 0.9453, 0.0081, 0.7896], ["O", 0.6666, 0.1688, 0.9629], ["O", 0.5953, 0.9007, 0.3067], ["Lu", 0.8544, 0.7529, 0.0181], ["O", 0.8764, 0.9902, 0.3602], ["Mg", 0.6516, 0.0417, 0.6779], ["O", 0.5643, 0.1526, 0.304], ["O", 0.2441, 0.7061, 0.2864], ["Mg", 0.6456, 0.8833, 0.1417], ["Mg", 0.9018, 0.4648, 0.7225], ["O", 0.7776, 0.7704, 0.1977], ["O", 0.7774, 0.0263, 0.7845], ["Mg", 0.1718, 0.8251, 0.1815], ["O", 0.3214, 0.9896, 0.3549], ["Mg", 0.6219, 0.3014, 0.8684], ["O", 0.5008, 0.3674, 0.43], ["N", 0.4295, 0.0444, 0.819], ["Lu", 0.9625, 0.6501, 0.5268], ["N", 0.7665, 0.6895, 0.8336], ["Mg", 0.9225, 0.7284, 0.755], ["Mg", 0.4721, 0.4174, 0.0127], ["O", 0.0153, 0.5928, 0.7017], ["N", 0.0661, 0.4583, 0.451], ["N", 0.4877, 0.0226, 0.091], ["O", 0.2085, 0.022, 0.9702], ["O", 0.3171, 0.2709, 0.0287], ["O", 0.0774, 0.1453, 0.2039], ["Mg", 0.0415, 0.2767, 0.8402], ["Lu", 0.2698, 0.3551, 0.8664], ["Mg", 0.2581, 0.7121, 0.6172], ["Lu", 0.9008, 0.3666, 0.5008], ["O", 0.4631, 0.764, 0.8896], ["Lu", 0.5796, 0.8798, 0.4933], ["O", 0.4592, 0.3453, 0.8508], ["N", 0.1092, 0.4529, 0.1836], ["Mg", 0.6793, 0.4752, 0.1284], ["O", 0.7002, 0.5465, 0.2796], ["O", 0.7702, 0.0924, 0.1766], ["Mg", 0.9751, 0.4411, 0.0541], ["Mg", 0.3533, 0.1074, 0.0142], ["Lu", 0.8057, 0.0588, 0.9988], ["O", 0.3116, 0.3397, 0.6233], ["N", 0.7672, 0.3882, 0.813], ["Mg", 0.0788, 0.1073, 0.0362], ["O", 0.2892, 0.531, 0.7846], ["O", 0.1228, 0.7703, 0.5364]]}, "structure_after_r2scan": {"lattice_angstrom": [[11.728, -0.004, -0.182], [-0.004, 11.562, 0.029], [-0.182, 0.029, 11.729]], "sites_fractional": [["N", 0.3168, 0.5661, 0.5211], ["O", 0.4739, 0.599, 0.3252], ["N", 0.6206, 0.2178, 0.6962], ["O", 0.9873, 0.0297, 0.6233], ["N", 0.8118, 0.5338, 0.5681], ["O", 0.4326, 0.138, 0.5396], ["O", 0.2244, 0.0188, 0.6449], ["Mg", 0.1728, 0.5434, 0.0443], ["Mg", 0.6739, 0.3951, 0.6588], ["Mg", 0.8443, 0.6077, 0.233], ["O", 0.2909, 0.8005, 0.0813], ["N", 0.7026, 0.8912, 0.9824], ["O", 0.262, 0.7924, 0.7522], ["N", 0.3917, 0.8349, 0.5367], ["Mg", 0.6248, 0.709, 0.2851], ["N", 0.8418, 0.5502, 0.0685], ["Mg", 0.7109, 0.0306, 0.3345], ["Mg", 0.4644, 0.012, 0.2643], ["Mg", 0.3787, 0.475, 0.3898], ["Mg", 0.5658, 0.0313, 0.9353], ["O", 0.1874, 0.2109, 0.7864], ["Mg", 0.5913, 0.7009, 0.9674], ["Mg", 0.4283, 0.8655, 0.0312], ["Lu", 0.1049, 0.1668, 0.6121], ["Mg", 0.2632, 0.3678, 0.1472], ["Mg", 0.7517, 0.5302, 0.9119], ["Lu", 0.8213, 0.2189, 0.7658], ["Mg", 0.1191, 0.5591, 0.8199], ["O", 0.3158, 0.3332, 0.304], ["Lu", 0.6027, 0.1983, 0.4921], ["Lu", 0.0927, 0.3129, 0.322], ["Lu", 0.3825, 0.6608, 0.175], ["Mg", 0.3337, 0.007, 0.5186], ["O", 0.1758, 0.1835, 0.4426], ["Mg", 0.4873, 0.2985, 0.274], ["Mg", 0.616, 0.1684, 0.132], ["Lu", 0.4254, 0.8742, 0.7376], ["O", 0.112, 0.9056, 0.3172], ["O", 0.5676, 0.5264, 0.6264], ["N", 0.0083, 0.835, 0.0947], ["Mg", 0.333, 0.2561, 0.4671], ["N", 0.6925, 0.0309, 0.5106], ["Lu", 0.4378, 0.2025, 0.7146], ["N", 0.1001, 0.4202, 0.928], ["O", 0.8546, 0.7872, 0.596], ["Lu", 0.7044, 0.6672, 0.6433], ["Mg", 0.7228, 0.8613, 0.8168], ["O", 0.5344, 0.7487, 0.1253], ["N", 0.0227, 0.8619, 0.8086], ["Mg", 0.4441, 0.6752, 0.4757], ["Mg", 0.8595, 0.9615, 0.5313], ["O", 0.5977, 0.5306, 0.988], ["Lu", 0.1288, 0.8431, 0.9523], ["Lu", 0.9417, 0.8485, 0.272], ["N", 0.9505, 0.1464, 0.9137], ["O", 0.6071, 0.8682, 0.6873], ["O", 0.7193, 0.3364, 0.4991], ["Mg", 0.9133, 0.1271, 0.2667], ["Mg", 0.1719, 0.0613, 0.3182], ["O", 0.1678, 0.6645, 0.9368], ["Mg", 0.1122, 0.8849, 0.66], ["Lu", 0.642, 0.4974, 0.4418], ["Mg", 0.195, 0.455, 0.5738], ["O", 0.9612, 0.6724, 0.339], ["O", 0.9252, 0.2663, 0.3532], ["N", 0.9634, 0.2976, 0.672], ["Mg", 0.2344, 0.8285, 0.4105], ["Mg", 0.4066, 0.4827, 0.6583], ["Lu", 0.1186, 0.5815, 0.3293], ["Mg", 0.3158, 0.6747, 0.8641], ["O", 0.3398, 0.5105, 0.0741], ["O", 0.6204, 0.704, 0.4697], ["O", 0.5687, 0.3393, 0.137], ["Mg", 0.2444, 0.0518, 0.8106], ["Mg", 0.9496, 0.0101, 0.7874], ["O", 0.6648, 0.1683, 0.9637], ["O", 0.5958, 0.8986, 0.3079], ["Lu", 0.8488, 0.7506, 0.0235], ["O", 0.8772, 0.9896, 0.3624], ["Mg", 0.6576, 0.0409, 0.6772], ["O", 0.5675, 0.1503, 0.3044], ["O", 0.2462, 0.7073, 0.2879], ["Mg", 0.6425, 0.8886, 0.1419], ["Mg", 0.8973, 0.4684, 0.7226], ["O", 0.7776, 0.7703, 0.1988], ["O", 0.7811, 0.0227, 0.7883], ["Mg", 0.1717, 0.8281, 0.1864], ["O", 0.3234, 0.9948, 0.349], ["Mg", 0.622, 0.3014, 0.8659], ["O", 0.5018, 0.3641, 0.4275], ["N", 0.4229, 0.0452, 0.826], ["Lu", 0.9605, 0.6513, 0.5295], ["N", 0.7716, 0.6909, 0.8322], ["Mg", 0.9245, 0.7365, 0.7572], ["Mg", 0.4717, 0.4162, 0.0139], ["O", 0.0088, 0.5967, 0.7059], ["N", 0.0665, 0.4552, 0.4549], ["N", 0.4914, 0.0217, 0.092], ["O", 0.2071, 0.0245, 0.9733], ["O", 0.3216, 0.2717, 0.0286], ["O", 0.0743, 0.1487, 0.2022], ["Mg", 0.0408, 0.279, 0.8416], ["Lu", 0.2697, 0.3547, 0.8664], ["Mg", 0.2612, 0.7062, 0.6084], ["Lu", 0.9007, 0.3656, 0.5025], ["O", 0.4568, 0.7665, 0.8897], ["Lu", 0.5766, 0.8806, 0.4939], ["O", 0.4584, 0.3461, 0.8493], ["N", 0.1111, 0.4583, 0.1881], ["Mg", 0.6795, 0.4746, 0.1293], ["O", 0.701, 0.5472, 0.2804], ["O", 0.7692, 0.0865, 0.1752], ["Mg", 0.9777, 0.4419, 0.0568], ["Mg", 0.3562, 0.1072, 0.0124], ["Lu", 0.8052, 0.0567, 0.9959], ["O", 0.3138, 0.333, 0.6208], ["N", 0.7662, 0.3903, 0.8125], ["Mg", 0.0791, 0.1111, 0.0364], ["O", 0.2828, 0.5281, 0.7735], ["O", 0.1228, 0.7664, 0.5324]]}, "run_times": ["r²SCAN and HSE06 on the channel's crystal in our DFT code (4 atoms): 11 s on 16 vCPUs (Intel Xeon).", "melt, quench and vibrations of the glass with PET-MAD, 6 runs (120 atoms): 1,989 to 2,199 s each on 4 vCPUs (AMD EPYC).", "r²SCAN relaxation of the glass in our DFT code, 6 runs (120 atoms): 330 to 827 s each on 16 vCPUs (Intel Xeon).", "levels of the glass in our DFT code, once with HSE06 and twice with dielectric-dependent PBE0, 6 runs (120 atoms): 904 to 1,025 s each on 16 vCPUs (Intel Xeon).", "melt and quench of the insulator on the channel with PET-MAD, 10 runs (308 atoms): 1,392 to 2,539 s each on 16 vCPUs (AMD EPYC).", "r²SCAN relaxation of the stack in our DFT code, 10 runs (398 atoms): 651 to 1,464 s each on 16 vCPUs (Intel Xeon)."]}